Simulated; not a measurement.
{"formula": "AgAuSn2", "space_group": "R3m", "property": "Mössbauer parameters", "of": {"nucleus": "119Sn"}, "method": {"name": "r²SCAN", "program": "dft", "known_error": "In our tests its isomer shifts missed 27 measured ones by 0.12 mm/s on average, and its splittings were typically a quarter off, and too large for tin(II)."}, "notes": ["The parameters are for atoms at rest. Velocities are for the γ ray of 23.87 keV. The splitting has the sign of eQVzz, for the excited level's tabulated quadrupole moment Q of −132 mb (Stone, IAEA, INDC(NDS)-0833, 2021). A site's number counts its element's sites in the structure's order.", "The isomer shift is against CaSnO₃ or SnO₂, from the density at the nucleus by a straight line that is fitted to the measured shifts of 27 sites. How well it ranks similar crystals hasn't been tested.", "Spin–orbit coupling is left out, which can move the gradients at and beside Au and Sn. In our tests it moved some heavy elements' by next to nothing, and Bi's in Bi₂Se₃ by over half.", "The remaining notes are on the crystal's structure and ground state.", "r²SCAN puts grey tin, the reference for Sn, about 0.1 eV per atom too far below white tin, the metal (against the real difference in Mehl et al., arXiv:2010.07168). So a metal's formation energy can be about 0.1 eV too high for each Sn atom, as our fit to measured intermetallics also finds, with a wide scatter. That changes its energy above the hull only where elemental Sn is a competing phase."], "structure": {"cell": {"a": 4.381, "c": 17.041}, "sites": [["Ag", "3a", 0, 0, 0], ["Au", "3a", 0, 0, 0.1702], ["Sn", "3a", 0, 0, 0.5775], ["Sn", "3a", 0, 0, 0.7633]], "relaxed_in": "r²SCAN", "starting_structure": "a calculated one from the Alexandria database"}, "values": {"sites": {"Sn1": {"isomer_shift_mm_per_s": 2.25, "quadrupole_splitting_mm_per_s": -0.54, "Vzz_1e21_V_per_m2": 6.53, "asymmetry": 0, "Vzz_axis": "along c (towards a neighbouring Sn)"}, "Sn2": {"isomer_shift_mm_per_s": 2.5, "quadrupole_splitting_mm_per_s": -0.47, "Vzz_1e21_V_per_m2": 5.69, "asymmetry": 0, "Vzz_axis": "along c"}}, "mean_isomer_shift_mm_per_s": 2.37}, "ground_state": {"method": "r²SCAN", "program": "dft", "energy_above_hull_meV_per_atom": 114, "magnetic_order": "none"}, "notes_on_the_results": {"notes": ["By Löwdin's projections, Sn1's valence shell holds 1.64 s and 2.83 p electrons, of which the p orbital along the axis of Vzz holds 0.84 electrons, and the two across it 0.99 each on average; Sn2's valence shell holds 1.70 s and 2.63 p electrons, of which the p orbital along the axis of Vzz holds 0.80 electrons, and the two across it 0.91 each on average. These counts move charge from anions to cations, so they compare only between sites with like neighbours, and to about 0.03 electron. In our tests an imbalance of under 0.2 electron followed the gradient poorly. In a few test crystals an s electron was worth about +3.6 mm/s of shift, and a p electron −0.4."]}, "run_times": {"this_property": ["r²SCAN single point with electric field gradients, 2 runs (4 atoms): 30 s (5,324 k-points) and 53 s (12,800 k-points) on 16 vCPUs (Intel Xeon).", "r²SCAN single point (4 atoms, 2,560 k-points): 58 s on 4 vCPUs (Intel Xeon).", "Together these used 26 vCPU-minutes."]}}